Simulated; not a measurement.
{"formula": "Cs2AgVBr6", "space_group": "Fm-3m", "property": "electric field gradients and quadrupole couplings", "method": {"name": "r²SCAN+U+rVV10 (U = 1 eV on V)", "program": "dft", "known_error": "In our tests on 74 crystals, none a known magnet or with a U, 83 quadrupole couplings lay typically 10% from the measured ones, but small ones can be far off, and in four salts with nearly degenerate d orbitals Fe's Mössbauer splittings were mostly 1.6 to 3 times too large."}, "notes": ["The gradients are for atoms at rest. Vzz is the tensor's principal value of largest size. A coupling is the size of eQVzz/h, for the isotope's tabulated quadrupole moment Q (Stone, IAEA, INDC(NDS)-0833, 2021).", "The gradients are those of the magnetic state, whose order, uneven filling of the orbitals or slight distortion can give a site a gradient or an asymmetry that the structure's symmetry forbids. Where it makes a site's atoms differ, the largest is given. An NQR line leaves out the hyperfine field of that order, which would split it.", "The remaining notes are on the crystal's structure and ground state.", "In our tests on five chlorides and bromides, the gap in r²SCAN with a U was up to 1.5 eV too narrow.", "r²SCAN+U+rVV10 can choose the wrong magnetic order, or give one to a crystal that really has none."], "caution": "The crystal's structure or ground state is in some doubt; see the notes after the results.", "values": {"sites": {"Cs": {"Vzz_1e21_V_per_m2": 0.42, "asymmetry": 0.0, "isotope": "133Cs", "quadrupole_coupling_size_MHz": 0.035, "highest_NQR_line_MHz": 0.008}, "Ag": {"Vzz_1e21_V_per_m2": 0.078, "asymmetry": 0.13}, "V": {"Vzz_1e21_V_per_m2": 6.97, "asymmetry": 0.0, "isotope": "51V", "quadrupole_coupling_size_MHz": 8.76, "highest_NQR_line_MHz": 1.88}, "Br": {"Vzz_1e21_V_per_m2": 26.7, "asymmetry": 0.15, "Vzz_axis": "along ⟨100⟩ (along its bonds to Ag and V)", "isotope": "79Br", "quadrupole_coupling_size_MHz": 199, "highest_NQR_line_MHz": 99.9}}}, "structure": {"cell": {"a": 10.742}, "sites": [["Cs", "8c", 0.25, 0.25, 0.25], ["Ag", "4a", 0, 0, 0], ["V", "4b", 0.5, 0.5, 0.5], ["Br", "24e", 0.2616, 0, 0]], "relaxed_in": "r²SCAN+U+rVV10 (U = 1 eV on V)", "starting_structure": "a calculated one from the Open Quantum Materials Database"}, "ground_state": {"method": "r²SCAN+U+rVV10", "program": "dft", "energy_above_hull_meV_per_atom": 5, "magnetic_order": "antiferromagnetic"}, "notes_on_the_results": {"notes": ["Among the atoms of Br, Vzz lies along 3 different directions.", "By Löwdin's projections, Br's p orbital along the axis of Vzz holds 1.70 electrons, and the two across it 1.87 each on average. These counts move charge from anions to cations, so they compare only between sites with like neighbours, and to about 0.03 electron. In our tests an imbalance of under 0.2 electron followed the gradient poorly.", "The remaining notes are on the crystal's structure and ground state.", "The spins lie 7.6 Å or more apart and hardly couple, so they would be paramagnetic at all but the lowest temperatures.", "The electrons with a U may settle in several states, and this is the lowest that a search found in this cell."]}, "run_times": {"this_property": ["r²SCAN+U+rVV10 single point with electric field gradients (20 atoms, 64 k-points, spin-polarised): 60 s on 16 vCPUs (Intel Xeon).", "r²SCAN+U+rVV10 single point (20 atoms, 64 k-points, spin-polarised): 89 s on 16 vCPUs (Intel Xeon).", "Together these used 40 vCPU-minutes."]}}